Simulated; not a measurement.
{"formula": "K3Mg2USe6", "space_group": "C2/m", "property": "magnetic ordering temperature, exchange couplings and magnons", "method": {"name": "r²SCAN+rVV10 fit to collinear orders' energies, with a classical Monte Carlo", "program": "The DFT code and UppASD 6.0.2", "known_error": "Our tests had too few crystals with such spins to give its error."}, "notes": ["These values belong to the calculated collinear order, which may well not be the real one, and another order would have others.", "The couplings are from the energies of collinear orders, with the relaxed crystal held. 10 runs were made, in cells of up to 24 atoms. The k-meshes have 16 to 20 points.", "The Curie–Weiss temperature is much rougher than an ordering temperature, and can have the wrong sign where couplings compete.", "With the same couplings, quantum spins S would have mean-field and Curie–Weiss temperatures (S + 1)/S times as large as these classical ones.", "The remaining notes are on the crystal's structure and ground state.", "A partly filled 5f shell has several states in r²SCAN, and a calculation can end in one that is up to 0.1 eV per atom above the lowest, with another gap and another ranking of the magnetic orders.", "The ground state's moments on uranium are the spins alone, without the orbital moments that spin–orbit coupling brings. The real moments on uranium, and their order, may be quite different, or they may vanish.", "r²SCAN puts the filled 5f levels of uranium too high and the empty ones too low, so the real gap may be much wider than r²SCAN's.", "With spin–orbit coupling a gap in r²SCAN+rVV10 is usually too narrow, so it needn't be nearer the real one than the gap without.", "r²SCAN+rVV10 can choose the wrong magnetic order, or give one to a crystal that really has none."], "caution": "Some of these results are doubtful; see the notes after them.", "structure": {"cell": {"a": 6.995, "b": 12.119, "c": 7.9, "beta": 107.14}, "sites": [["K", "2a", 0, 0, 0], ["K", "4g", 0, 0.3315, 0], ["Mg", "4h", 0, 0.1664, 0.5], ["U", "2d", 0, 0.5, 0.5], ["Se", "4i", 0.2353, 0, 0.7006], ["Se", "8j", 0.2326, 0.3341, 0.7]], "relaxed_in": "r²SCAN+rVV10", "starting_structure": "a calculated one from the Alexandria database"}, "values": {"neel_temperature_K": null}, "ground_state": {"method": "r²SCAN+rVV10", "program": "dft", "energy_above_hull_meV_per_atom": 0, "magnetic_order": "antiferromagnetic"}, "notes_on_the_results": {"notes": ["Because of the f moments of U, none of the figures below is given as a value.", "They are fitted to E = −Σ J e·e over pairs of unit vectors, so a positive J favours parallel spins. There are 4 couplings, out to 8.9 Å, which take in those of longer bonds. Of the couplings, 1 is too small to tell from none, and taken as none. The fit misses the energies by 0.13 meV per spin, where those energies span 2.2 meV per spin. So large a misfit could hide weak couplings that matter, so the results are rough. The spins are U 1.0 μB, as their shares of the net moment when all are parallel. Spin–orbit coupling is left out, and the functional describes the f moments of U badly, so what follows may be far from the truth.", "The chief couplings in meV, each with the first atom's number of such neighbours and how their spins lie: U–U −0.53 (2 at 7.00 Å, opposed), −0.41 (4 at 7.00 Å, half opposed), −0.15 (2 at 8.88 Å, opposed).", "All of one atom's couplings add up to: U +1.36 meV. In such a sum each counts as positive where it favours this order. In the model, parallel spins lie 2.2 meV per spin above this order, with the structure held.", "Cooled in UppASD, the model ends in a spiral or canted state, 0.16 meV per spin below this order. That gain is 18.6% of the cooled state's energy. In that state the U–U pairs at 7.00 Å that are parallel in this order have a mean cosine of −0.38, and the U–U pairs at 7.00 Å that are opposed in this order have a mean cosine of −0.54. The gain is under twice what the fit misses its own energies by, so it doesn't show which state is really lower.", "In a classical Monte Carlo (UppASD) the cooled state orders at 3.4 K, against 6.4 K in mean field. That state isn't the collinear order that was calculated. The Curie–Weiss temperature is −12 K for these classical spins.", "The remaining notes are on the crystal's structure and ground state.", "The ground state's band edges weren't searched for again with spin–orbit coupling, so its gap with that may be too wide."]}, "run_times": {"this_property": ["r²SCAN+rVV10 single point, 10 runs (24 atoms, spin-polarised): from 13 s to 27 s (both of those: 18 k-points) on 16 vCPUs (Intel Xeon), summing to 3.0 min.", "UppASD, classical Heisenberg Monte Carlo temperature scan with the model's ground state (2 spins and 8 couplings per cell, supercells of some thousands of spins): 64 s on 16 vCPUs (AMD EPYC).", "Together these used 65 vCPU-minutes."]}}